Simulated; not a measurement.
{"formula": "Ba3Ga3TaSi2O14", "space_group": "P321", "property": "band gap", "method": {"name": "HSE06, without phonons or spin–orbit coupling, but for the values that name the coupling", "program": "dft"}, "notes": ["The change that spin–orbit coupling makes to the gap is from HSE06 made self-consistent with it."], "values": {"band_gap_eV": 5.63, "gap_type": "indirect", "valence_top_at": "K", "conduction_bottom_at": "Γ", "least_direct_gap_eV": 5.74, "least_direct_gap_at": "Γ", "band_gap_with_spin_orbit_eV": 5.62, "least_direct_gap_with_spin_orbit_eV": 5.74}, "structure": {"cell": {"a": 8.538, "c": 5.195}, "sites": [["Ba", "3e", 0.4311, 0, 0], ["Ga", "3f", 0.7441, 0, 0.5], ["Ta", "1a", 0, 0, 0], ["Si", "2d", "1/3", "2/3", 0.4808], ["O", "2d", "1/3", "2/3", 0.7878], ["O", "6g", 0.1074, 0.2171, 0.7741], ["O", "6g", 0.176, 0.7014, 0.3553]], "relaxed_in": "r²SCAN", "starting_structure": "a measured one from the Crystallography Open Database"}, "ground_state": {"method": "r²SCAN", "program": "dft", "energy_above_hull_meV_per_atom": 0, "band_gap_eV": 4.51, "band_gap_with_spin_orbit_eV": 4.5, "magnetic_order": "none"}, "notes_on_the_results": {"on_the_method": {"known_error": "In our tests on 35 oxides of early transition metals to which it gave over 4 eV, HSE06's gap was always wider than the measured one, mostly an edge of absorption, by 1.0 eV on average."}}, "run_times": {"this_property": ["HSE06 single point with band energies, 2 runs (23 atoms): 34 s (16 k-points, bands at 1 k-point) and 36 s (18 k-points, bands at 3 k-points) on 16 vCPUs (AMD EPYC).", "HSE06+SOC single point with band energies (23 atoms, 16 k-points, bands at 1 k-point): 3.1 min on 32 vCPUs (AMD EPYC).", "Together these used 2.0 vCPU-hours."]}}